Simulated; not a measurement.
{"formula": "MgCN2", "space_group": "P6_3/mmc", "property": "point defect", "of": {"defect": "Cu on Mg's site"}, "method": {"name": "HSE06 supercell at one k-point, with the atoms held where r²SCAN left them after a search in PBEsol, and corrected for its size", "program": "VASP 6.6.1, with our DFT code for the band gap and the permittivities, and pydefect 0.10.1 for the correction", "known_error": "Twelve levels of V to Ni in five semiconductors, none an oxide or halide, lay 0.2 eV too near the valence band on average and up to 0.75."}, "notes": ["Charges from +3 to −3 were calculated, in a supercell of 72 atoms whose images lie 9.8 Å apart. There, at one mean-value k-point, away from Γ, VASP relaxed 18 defect structures with PBEsol, and then, with r²SCAN, the best at each charge that the defect held. A relaxation stops, often at its first step in the second functional, once it is predicted to gain under 4 meV more in the first or 8 meV in the second, and that gain is counted. One that runs out of steps may have up to 50 meV left. The size correction (after Kumagai and Oba) uses a static permittivity of 6.0 to 12.1 by axis.", "Where Cu has a partly filled d or f shell, its levels are less sure, since its structures and spins come from semilocal functionals, and a hybrid too can misplace such a shell.", "Each charge's spin was chosen at a k-point that splits degenerate levels, and in PBEsol unless another came close there, so a higher one may be the true one. Only the nearest neighbours are listed, so longer bonds may be left out.", "The remaining notes are on the crystal's structure and ground state.", "The gap in r²SCAN is typically 20 to 30% too narrow, by our tests."], "caution": "Some of these results are doubtful; see the notes after them.", "values": {"host_band_gap_eV": 4.97, "stable_charges": [1, 0, -1], "transition_levels": [{"charges": "+1/0", "above_valence_band_eV": 0.18, "below_conduction_band_eV": 4.79}, {"charges": "0/-1", "above_valence_band_eV": 2.24, "below_conduction_band_eV": 2.73}]}, "structure": {"cell": {"a": 3.263, "c": 9.421}, "sites": [["Mg", "2a", 0, 0, 0], ["C", "2c", "1/3", "2/3", 0.25], ["N", "4f", "1/3", "2/3", 0.1202]], "relaxed_in": "r²SCAN", "starting_structure": "a calculated one from the Alexandria database"}, "ground_state": {"method": "r²SCAN", "program": "our DFT code", "energy_above_hull_meV_per_atom": 0, "magnetic_order": "none"}, "notes_on_the_results": {"notes": ["VASP then ran HSE06 on three of the defect's structures and on the perfect cell, with the atoms held. Those are the states that were stable in r²SCAN or might become so, with any other spin that lay lowest in PBEsol but that neither of the two could hold, and the hybrid hasn't tested any other charge. The valence-band top is the perfect cell's highest level, moved by r²SCAN's step from its k-point to the true top, and the gap of 5.0 eV is HSE06's by our DFT code.", "As the Fermi level rises through the gap, the defect's charge goes from +1 to 0, then −1. (+1/0) lies 0.18 eV above the valence-band top and 4.79 eV below the conduction-band bottom. (0/−1) lies 2.24 eV above the valence-band top and 2.73 eV below the conduction-band bottom.", "Counting from the valence-band top, the study from r²SCAN's energies, in the same gap, has (+1/0) at 0.76 eV; (0/−1) at 2.26 eV.", "At a charge of −1, it has 6 N at 2.27 to 2.30 Å, where Mg had 6 N at 2.20 Å. At a charge of 0, with one unpaired electron and 72% of the atoms' spin on one Cu, it has 6 N at 2.09 to 2.42 Å, where Mg had 6 N at 2.20 Å. At a charge of +1, with two unpaired electrons and 42% of the atoms' spin on one Cu, it has 6 N at 2.12 Å, where Mg had 6 N at 2.20 Å.", "HSE06 often makes so wide a gap too narrow, by a few tenths of an eV or, in the widest, by over 2 eV, so levels may lie further from one edge or both than is given, and one just inside the true gap may be missed.", "Another form of this crystal is 1 meV per atom lower, so this one may be unstable to a distortion that this supercell can't hold."]}, "run_times": {"this_property": ["Our DFT code, r²SCAN single point (8 atoms, 147 k-points): 5 s on 4 vCPUs (AMD EPYC).", "Our DFT code, HSE06 single point (8 atoms, 72 k-points): 5 s on 16 vCPUs (Intel Xeon).", "Our DFT code, r²SCAN single point with band energies (8 atoms, 243 k-points, bands at 4 k-points): 3 s on 4 vCPUs (AMD EPYC).", "Our DFT code, r²SCAN DFPT Γ-point phonons, permittivity and Born charges with their ground state (8 atoms, 147 k-points, further k-points of its own for the field's response): 25 s on 4 vCPUs (AMD EPYC).", "pydefect, finite-size charge corrections, 22 runs: 2 to 3 s each on 4 vCPUs (AMD EPYC), summing to 56 s.", "Its runs, timed or not, include those on the perfect crystal, and the semilocal search for the defect's structures."]}}